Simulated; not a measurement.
{"formula": "Cs3Pr2PmS6", "space_group": "C2/m", "property": "relaxed structure and formation energy", "method": {"name": "r²SCAN+rVV10", "program": "our DFT code"}, "notes": ["A learned potential took the relaxation's first steps, and DFT finished it. No distortion of lower symmetry was looked for, except any that an order of spins or orbitals brings, so the crystal may be unstable against one.", "The hull is built from a list of measured and predicted phases of these elements, in the same method. Most of those were relaxed by a learned potential and then loosely by DFT, which in a few left the potential's cell as it was.", "The density takes Pm's mass number as 145.", "A label such as Cs1 counts that element's sites, in the structure's order.", "The formation energy is relative to bcc Cs, double hcp Pr, double hcp Pm and orthorhombic S₈.", "Our list of phases has no other structure of this formula, so none was compared.", "Pr and Pm are calculated as trivalent, with their 4f electrons held in the core, so those moments and levels are left out. Their PAW files are pslibrary's, regenerated with an added f projector that was set by agreement with VASP.", "Holding 4f in the core leaves false steps in formation energy from one lanthanide to the next. The energy above the hull mostly cancels these steps. A frozen 4f shell overstates the lanthanides' contraction. In our r²SCAN tests against measured cells, insulators' volumes were typically 2% too large with Pr or Nd and 1 to 2% too small with Dy to Tm, against 0.5% too large with Y, La or Lu.", "Promethium has no stable isotope, so this crystal is radioactive.", "The gap in r²SCAN+rVV10 is usually too narrow, but the 4f levels that are left out, above all Pr's and Tb's, can really lie inside a wide gap, and make the real one narrower still."], "structure": {"cell": {"a": 7.309, "b": 12.66, "c": 8.42, "beta": 106.81}, "sites": [["Cs", "2a", 0, 0, 0], ["Cs", "4g", 0, 0.3327, 0], ["Pr", "4h", 0, 0.1667, 0.5], ["Pm", "2d", 0, 0.5, 0.5], ["S", "4i", 0.2336, 0, 0.6893], ["S", "8j", 0.2278, 0.3352, 0.6891]], "relaxed_in": "r²SCAN+rVV10", "before_relaxation": {"source": "a calculated one from the Alexandria database", "space_group": "C2/m", "cell": {"a": 7.385, "b": 12.79, "c": 8.469, "beta": 106.9}, "sites": [["Cs", "2a", 0, 0, 0], ["Cs", "4g", 0, 0.3329, 0], ["Pr", "4h", 0, 0.1666, 0.5], ["Pm", "2d", 0, 0.5, 0.5], ["S", "4i", 0.2326, 0, 0.687], ["S", "8j", 0.2272, 0.3351, 0.6868]]}}, "values": {"formation_energy_eV_per_atom": -2.128, "energy_above_hull_meV_per_atom": 3, "band_gap_eV": 2.4, "gap_is_direct": false, "least_direct_gap_eV": 2.64, "density_g_per_cm3": 4.53, "volume_Å3_per_atom": 31.08, "magnetic_order_without_4f_moments": "none", "dimensions_of_bonding": 3, "is_polar": false, "nearest_neighbours_Å": {"Pm–S": 2.85, "Pr–S": 2.89, "Cs–S": 3.49}, "neighbours": {"Cs1": "6 S (4 at 3.49 and 2 at 3.51 Å)", "Cs2": "6 S (4 at 3.49 and 2 at 3.51 Å)", "Pr": "6 S at 2.89 Å [PrS₆ octahedron, angles 85 to 95°]", "Pm": "6 S at 2.85 Å [PmS₆ octahedron, angles 86 to 94°]", "S1": "1 Pm at 2.85 Å, 2 Pr at 2.89 Å and 3 Cs (2 at 3.49 and 1 at 3.51 Å)", "S2": "1 Pm at 2.85 Å, 2 Pr at 2.89 Å and 3 Cs (2 at 3.49 and 1 at 3.51 Å)"}, "lowest_mixture_of_other_formulas": [{"formula": "CsPrS2", "space_group": "P6_3/mmc", "share_of_atoms": 0.667, "formation_energy_eV_per_atom": -2.123, "structure_is_from": "the Materials Project"}, {"formula": "CsPmS2", "space_group": "P6_3/mmc", "share_of_atoms": 0.333, "formation_energy_eV_per_atom": -2.147, "structure_is_by_analogy": true}], "energy_above_that_mixture_meV_per_atom": 3}, "notes_on_the_results": {"notes": ["Through its 6 S, Pr shares edges with 3 Pr and 3 Pm. Through its 6 S, Pm shares edges with 6 Pr. That count leaves out Cs.", "No moments survive from a start with parallel spins.", "The band gap is indirect, from Γ to the zone-boundary point k = (0, 1, 0). The least direct gap lies at a point near k = (0.5, 0.39, −0.5). Here k is in the reciprocal axes of the conventional cell."], "on_the_method": {"known_error": "On compounds with a large volume per atom in our tests, it missed measured formation enthalpies by 0.06 eV per atom and volumes by 1.7% on average. Its competing phases and elements may have used any of our builds. Put on one zero, their energies agreed within 0.13 meV per atom in nine of ten, but about one magnetic run in fifty ended in another state."}}, "run_times": {"relaxation_and_ground_state": ["The learned potential PET-OMat, first guess at the structure, which DFT may not use (12 atoms): 12 s on 4 vCPUs (AMD EPYC).", "Our DFT code, r²SCAN+rVV10 single point (12 atoms, 24 k-points, spin-polarised): 23 s on 4 vCPUs (Intel Xeon).", "Our DFT code, r²SCAN+rVV10 single point (12 atoms, 100 k-points): 11 s on 16 vCPUs (Intel Xeon).", "Our DFT code, r²SCAN+rVV10 relaxation (12 atoms, 24 k-points, 4 steps): 5 s on 16 vCPUs (AMD EPYC).", "Our DFT code, r²SCAN+rVV10 single point with band energies, 3 runs (12 atoms, 30 k-points): from 6 s (bands at 77 k-points) to 13 s (bands at 36 k-points) on 16 vCPUs, summing to 25 s.", "Together these used 13 vCPU-minutes."]}}